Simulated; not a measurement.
{"formula": "Nb2WSeS5", "space_group": "Cm", "property": "one free layer's structure and bands, and the energy to peel it off the crystal", "method": {"name": "r²SCAN+rVV10", "program": "dft", "known_error": "In our tests its exfoliation energies lay within the wide scatter of measurements for three crystals and 35% under the one measurement for a fourth, and of gapless layers only graphene has been compared, whose work function it put 0.3 eV too low."}, "notes": ["The layer is polar, so its work functions are for its lower face and then its upper one, by the heights in its structure.", "The layer's values leave out spin–orbit coupling.", "The shortest contact between the crystal's layers is Se–S.", "The layer was relaxed with about 14 Å of vacuum between its images, keeping its symmetry, and wasn't tested for distortions or unstable vibrations. Its cell is converged to about 0.3% by its stress, with any steps made between relaxations in fixed cells.", "The space group and the ground state are the bulk crystal's, as are the sizes of the errors in the later notes, though their warnings about the method hold for the layer too."], "caution": "Some of these results are doubtful; see the notes after them.", "structure": {"free_layer": {"layer_group_in_its_standard_setting": "cm11", "cell": {"a": 5.728, "b": 5.728, "gamma": 119.87}, "columns": ["element", "x", "y", "height_Å"], "atoms": [["Nb", 0.1671, 0.8313, -0.087], ["Nb", 0.8313, 0.1671, -0.087], ["W", 0.5058, 0.5058, -0.08], ["Se", 0.1757, 0.1757, 1.632], ["S", 0.5012, 0.8267, -1.632], ["S", 0.8267, 0.5012, -1.632], ["S", 0.1771, 0.1771, -1.581], ["S", 0.5015, 0.8278, 1.456], ["S", 0.8278, 0.5015, 1.456]], "relaxed_in": "r²SCAN+rVV10"}, "bulk_crystal": {"cell": {"a": 5.739, "b": 9.914, "c": 6.439, "beta": 106.83}, "sites": [["Nb", "4b", 0, 0.1681, 0], ["W", "2a", 0.4927, 0, 0.9992], ["Se", "2a", 0.7335, 0, 0.723], ["S", "2a", 0.9011, 0, 0.2434], ["S", "4b", 0.2527, 0.1631, 0.7492], ["S", "4b", 0.4163, 0.163, 0.2508]], "relaxed_in": "r²SCAN+rVV10", "starting_structure": "a calculated one, made by putting other elements into a structure from the Materials Project or the Crystallography Open Database and relaxing it with the learned potential PET-OMat"}}, "values": {"exfoliation_energy_meV_per_Å2": 23.9, "exfoliation_energy_meV_per_atom": 75, "exfoliation_energy_from_a_better_stacking_meV_per_Å2": 24.1, "layer_band_gap_eV": 0.0, "layer_states_at_fermi_level_per_eV_per_atom": 0.58, "layer_work_function_eV": [6.13, 6.0], "layer_step_in_vacuum_level_eV": 0.13, "layer_magnetic_order": "none", "layer_thickness_between_outermost_nuclei_Å": 3.26, "layer_strain_when_freed_percent": 0.0, "layer_spacing_in_the_crystal_Å": 6.16, "shortest_contact_between_layers_Å": 3.46}, "ground_state": {"method": "r²SCAN+rVV10", "program": "dft", "energy_above_hull_meV_per_atom": 31, "magnetic_order": "none"}, "notes_on_the_results": {"notes": ["By an estimate from runs of rigid layers, the crystal would gain 0.2 meV/Å² by sliding its layers to another stacking."]}, "run_times": {"this_property": ["r²SCAN+rVV10 single point, 11 runs (9 atoms): from 9 s (100 k-points, cell with vacuum) to 47 s (1,100 k-points) on 16 vCPUs (AMD EPYC), summing to 5.2 min.", "r²SCAN+rVV10 relaxation in a fixed cell, 3 runs (9 atoms, 100 k-points, cell with vacuum): from 15 s (6 steps) to 16 s (5 steps) on 16 vCPUs (AMD EPYC), summing to 46 s.", "r²SCAN+rVV10 single point with band energies (9 atoms, 100 k-points, bands at 138 k-points, cell with vacuum): 20 s on 16 vCPUs (AMD EPYC).", "Together these used 1.7 vCPU-hours."]}}